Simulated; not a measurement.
{"formula": "Pt9AuAl2", "space_group": "P4/mmm", "property": "electric field gradients and quadrupole couplings", "method": {"name": "r²SCAN", "program": "dft", "known_error": "These runs use's own PAW data, which differ from the ground state's."}, "notes": ["The gradients are for atoms at rest. Vzz is the tensor's principal value of largest size. A coupling is the size of eQVzz/h, for the isotope's tabulated quadrupole moment Q (Stone, IAEA, INDC(NDS)-0833, 2021). A site's number counts its element's sites in the structure's order.", "Spin–orbit coupling is left out, which can move the gradients at and beside Pt and Au. In our tests it moved some heavy elements' by next to nothing, and Bi's in Bi₂Se₃ by over half."], "caution": "Some of these results are doubtful; see the notes after them.", "structure": {"cell": {"a": 3.909, "c": 11.854}, "sites": [["Pt", "1a", 0, 0, 0], ["Pt", "2e", 0, 0.5, 0.5], ["Pt", "2g", 0, 0, 0.3394], ["Pt", "4i", 0, 0.5, 0.1772], ["Au", "1c", 0.5, 0.5, 0], ["Al", "2h", 0.5, 0.5, 0.3312]], "relaxed_in": "r²SCAN", "starting_structure": "a calculated one from the Alexandria database"}, "values": {"sites": {"Pt1": {"Vzz_1e21_V_per_m2": 4.01, "asymmetry": 0.0}, "Pt2": {"Vzz_1e21_V_per_m2": -12.0, "asymmetry": 0.12}, "Pt3": {"Vzz_1e21_V_per_m2": -10.6, "asymmetry": 0.0}, "Pt4": {"Vzz_1e21_V_per_m2": -4.51, "asymmetry": 0.51}, "Au": {"Vzz_1e21_V_per_m2": 3.59, "asymmetry": 0.0, "Vzz_axis": "along c", "isotope": "197Au", "quadrupole_coupling_size_MHz": 47.5, "highest_NQR_line_MHz": 23.8}, "Al": {"Vzz_1e21_V_per_m2": -0.22, "asymmetry": 0.0, "isotope": "27Al", "quadrupole_coupling_size_MHz": 0.79, "highest_NQR_line_MHz": 0.237}}}, "ground_state": {"method": "r²SCAN", "program": "dft", "energy_above_hull_meV_per_atom": 38, "magnetic_order": "none"}, "notes_on_the_results": {"notes": ["At Au, a coarser mesh of k-points changes the gradient by 5%.", "By Löwdin's projections in the DFT code, Au's d orbitals hold 9.64 electrons, and dxy + dx²−y² − (dxz + dyz)/2 − dz² is −0.03, with z along the axis of Vzz. These counts move charge from anions to cations, so they compare only between sites with like neighbours, and to about 0.03 electron. A positive imbalance makes Vzz more positive, but uneven p orbitals, which aren't counted, often outweigh it.", "The gradient at Pt1, Pt2, Pt3 and Pt4 is what is left of large parts that cancel.", "The gradient at Au is less sure than the known error says. Those of linear gold(I) were 11 to 38% too small, and those of square-planar gold(III) up to 1.9 mm/s off, most of all where the measured one is near zero.", "At Pt1, Pt2, Pt3, Pt4 and Al, a coarser mesh of k-points may change the gradient by up to a quarter, or by 0.04 × 10²¹ V/m² where it is small.", "We haven't compared a gradient at Pt1, Pt2, Pt3 and Pt4 with measurement, so the known error doesn't cover it."]}, "run_times": {"this_property": ["r²SCAN single point with electric field gradients (12 atoms, 1,014 k-points): 80 s on 4 vCPUs (Intel Xeon).", "r²SCAN single point with electric field gradients on a coarser k-mesh as a check (12 atoms, 486 k-points): 20 s on 4 vCPUs (Intel Xeon).", "r²SCAN single point (12 atoms, 486 k-points): 64 s on 4 vCPUs (Intel Xeon).", "Together these used 11 vCPU-minutes."]}}